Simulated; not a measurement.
{"formula": "Ca2Mo2Si2C", "space_group": "C2/m", "property": "optical response and colour of a metal", "method": {"name": "r²SCAN", "program": "dft", "known_error": "In our tests on 21 metals, its reflectance near 633 nm missed the measured one by 4 percentage points in the median, but by 19 to 28 in copper, TiN and AuAl₂, and in an earlier test by 38 in VN."}, "notes": ["The spectrum is that of independent particles, without local fields or spin–orbit coupling. The free electrons' damping isn't calculated, but taken as 0.1 eV. The transitions between bands are smeared by 0.1 eV, and their lifetimes, which would smooth peaks and dips, are left out.", "A reflectance is a flat surface's at normal incidence, and the colour is that of its mirror reflection in daylight. They and ε are means over polarisations. The film is free-standing and has that mean ε, and the sunlight is AM1.5G. The sphere is far smaller than the wavelength, and a value for a range is a mean over photon energy.", "The lowest plasmon is taken as the first energy at which ε₁ rises through zero with an ε₂ under 2, or under 5 if that zero is sharp. The strongest peak of energy loss can lie far higher. Over 8 eV ε₁ often grazes zero, so the plasmon can be many eV wide, and another zero could have counted. Its energy hasn't been tested against measurement."], "structure": {"cell": {"a": 11.096, "b": 3.937, "c": 7.299, "beta": 126.83}, "sites": [["Ca", "4i", 0.4268, 0, 0.7022], ["Mo", "4i", 0.2056, 0, 0.0787], ["Si", "4i", 0.135, 0, 0.6733], ["C", "2a", 0, 0, 0]], "relaxed_in": "r²SCAN", "starting_structure": "a calculated one from the Alexandria database"}, "values": {"unscreened_plasma_energy_of_free_electrons_eV": 2.32, "least_unscreened_plasma_energy_over_polarisations_eV": 1.96, "polarisation_of_plasmon_and_onset": "in the direction in which the crystal conducts best", "lowest_plasmon_eV": 17.0, "interband_onset_eV": null, "reflectance_percent": {"450 nm": 50, "550 nm": 48, "633 nm": 47, "650 nm": 47}, "permittivity_at_633_nm": {"ε1": 7.3, "ε2": 17}, "interband_ε2": {"0.5 eV": 42, "0.75 eV": 26, "1 eV": 17, "1.25 eV": 17, "1.5 eV": 16, "2 eV": 16, "3 eV": 13, "5 eV": 7.0}, "colour_CIELAB": {"L*": 75, "a*": -2, "b*": -2, "C*": 3}, "sunlight_absorbed_by_an_opaque_piece_percent": 51, "daylight_through_a_10_nm_film_percent": 24, "width_of_hyperbolic_range_eV": 0.0, "absorption_of_a_small_sphere_in_water_um2_per_um3": {"400 to 700 nm": 14, "700 to 1350 nm": 5.4}, "mean_interband_ε2_from_800_to_2500_nm": 22}, "ground_state": {"method": "r²SCAN", "program": "dft", "energy_above_hull_meV_per_atom": 79, "magnetic_order": "none"}, "notes_on_the_results": {"notes": ["The free electrons' plasma energy is 2.32 eV (2.7 at 21° from a, 2.3 along b and 2.0 at 58° from c). The plasmon is given for light polarised in the direction in which the crystal conducts best. That polarisation's ε₁ first rises through zero at 0.34 eV, but with an ε₂ of 72 that is too damped to count as a plasmon. The lowest zero that is sharp, or has little loss, is the plasmon at 17.00 eV.", "Up to 8 eV, the mean ε₂ of the transitions between bands has a local peak of 43 at 0.4 eV. For light polarised in the direction in which the crystal conducts best, the ε₂ of the transitions between bands is already over 1 at 0.3 eV, the lowest energy that is looked at, so no onset is given. A clear window, in which it stays under 1 just above the plasmon, is looked for only where the plasmon lies under 5 eV.", "At 633 nm, by axis, ε is 1.8 + 24i along b, 4.1 + 11i at 13° from a and 16 + 16i at 50° from c. Depending on the polarisation, the reflectance runs from 39 to 55%, a contrast of 17 points by the unrounded values.", "The absorption of a small sphere of it in water has no strong, clear peak between 0.5 and 5 eV, but rises to 64 μm² per μm³ by 5 eV. The sphere's plasmon needs ε₁ near −3.5 and a small ε₂.", "From 2.30 eV to 5.28 eV, ε₁ is negative for one polarisation and positive for another, and that is the widest of several such stretches. But to count as hyperbolic it has to be larger in size than ε₂ in both, and no such range is 0.05 eV wide. Within that stretch it comes nearest at 3.12 eV, where ε is −3.0 + 9.4i along b and 3.8 + 12i at 3° from a."]}, "run_times": {"this_property": ["r²SCAN single point with independent-particle optics (7 atoms, 480 k-points, 240-point k-mesh for the optics, 89 bands, k·p interpolation between the k-points): 1.7 min on 4 vCPUs (Intel Xeon)."]}}